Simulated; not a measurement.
{"formula": "Ca2MoO5", "space_group": "C2", "property": "lattice thermal conductivity", "of": {"temperature_K": 300}, "method": {"name": "the phonons' Boltzmann equation with three-phonon, four-phonon and isotope scattering, and wave-like tunnelling between branches, on forces from r²SCAN", "program": "The DFT code, phono3py 4.13 and FourPhonon 1.3, with our own scripts for the force constants", "known_error": "In our test of r²SCAN near 300 K on 44 crystals that are bonded in three dimensions, it lay typically 13% above single crystals' measured values and 50% above polycrystals', and one in ten was off by a factor of 2."}, "notes": ["The crystal is taken as perfectly ordered, and any mixing of its elements on one kind of site, as in a solid solution, would usually lower the conductivity, and greatly if their masses differ widely.", "The conductivity is a mean over directions, for the perfect lattice as it is at 0 K, whether or not that survives to this temperature.", "The force constants were fitted to the forces in 178 randomly displaced supercells, with Born charges found by perturbation theory with r²SCAN.", "The strongest bonds set the cubic forces' share, which says little of a loosely held atom.", "The carriers' medians are weighted by the heat that each mode carries, and that of the free path needn't be the product of the other two. These medians follow whichever modes still carry the heat, so more scattering can raise them.", "Branches are counted from the lowest at each wavevector.", "The phonons' mesh has 1,350 wavevectors, and a listed mode's share of the heat is that of all its equivalent wavevectors together. The modes nearest Γ also stand for the longer waves that the mesh misses, so their shares, and those of the lowest frequencies, depend on the mesh.", "Tunnelling between branches is in the conductivity, and is left out of the shares of the heat and of the medians.", "The grains' walls are taken to scatter every phonon. The values by axis within one grain have the bulk crystal's tunnelling.", "An element's sites are numbered in the order in which the structure lists them.", "Wavevectors q are in the reciprocal axes of the conventional cell.", "The remaining notes are on the crystal's structure and ground state.", "In a wide-gap oxide of Ti, V, Nb, Ta, Mo or W, the gap in r²SCAN is typically 0 to 15% below the measured edge of absorption, by our tests."], "structure": {"cell": {"a": 10.414, "b": 4.339, "c": 6.45, "beta": 124.41}, "sites": [["Ca", "4c", 0.1963, 0, 0.7431], ["Mo", "2a", 0, 0.0648, 0], ["O", "2a", 0, 0.4727, 0], ["O", "4c", 0.0454, 0.9758, 0.318], ["O", "4c", 0.2134, 0.9985, 0.1276]], "relaxed_in": "r²SCAN", "starting_structure": "a calculated one from the Alexandria database"}, "values": {"conductivity_W_per_m_K": 5.0, "conductivity_by_axis_W_per_m_K": {"a": 5.9, "b": 4.0, "c": 6.2}, "principal_conductivities_W_per_m_K": [4.0, 4.4, 6.5], "isotopically_pure_conductivity_W_per_m_K": 5.0, "conductivity_in_100_nm_grains_W_per_m_K": 3.5, "conductivity_by_axis_within_one_100_nm_grain_W_per_m_K": {"a": 4.2, "b": 2.8, "c": 4.4}, "frequency_below_which_heat_is_carried_in_100_nm_grains_cm-1": {"50%": 78, "90%": 338}, "percent_of_heat_by_the_lowest_three_branches_in_100_nm_grains": 75, "lattice_thermal_diffusivity_mm2_per_s": 2.3, "isochoric_heat_capacity_MJ_per_m3_K": 2.12, "heat_carriers": {"median_free_path_nm": 27, "median_speed_km_per_s": 3.0, "median_lifetime_ps": 7.9, "percent_of_heat_capacity_that_carries_half_the_heat": 1.1}, "frequency_below_which_heat_is_carried_cm-1": {"50%": 61, "90%": 235}, "percent_of_heat_by_frequency_cm-1": {"0 to 50": 37, "50 to 100": 40, "100 to 150": 8, "150 to 200": 3, "200 to 250": 2, "250 to 300": 1, "300 to 350": 1, "350 to 400": 1, "400 to 450": 1, "450 to 500": 0, "over 500": 5}, "percent_of_heat_by_branch": {"1": 27, "2": 32, "3": 24, "4": 3, "5": 2, "6": 1, "7 to 24": 12}, "modes_that_carry_the_most_heat": [{"branch": 2, "at": "q = (0, 1/15, 0)", "equivalent_wavevectors": 2, "frequency_cm-1": 16, "speed_km_per_s": 3.1, "lifetime_ps": 160, "percent_of_heat": 2.3}, {"branch": 3, "at": "q = (1/5, 1/15, −1/9)", "equivalent_wavevectors": 4, "frequency_cm-1": 51, "speed_km_per_s": 5.9, "lifetime_ps": 18, "percent_of_heat": 2.1}, {"branch": 2, "at": "q = (0, 0, 1/9)", "equivalent_wavevectors": 2, "frequency_cm-1": 26, "speed_km_per_s": 3.6, "lifetime_ps": 75, "percent_of_heat": 2.0}, {"branch": 3, "at": "q = (0, 1/15, 1/9)", "equivalent_wavevectors": 4, "frequency_cm-1": 52, "speed_km_per_s": 6.1, "lifetime_ps": 14, "percent_of_heat": 1.8}, {"branch": 1, "at": "q = (1/5, 0, −1/9)", "equivalent_wavevectors": 2, "frequency_cm-1": 22, "speed_km_per_s": 3.2, "lifetime_ps": 82, "percent_of_heat": 1.8}, {"branch": 1, "at": "q = (1/5, 0, 0)", "equivalent_wavevectors": 2, "frequency_cm-1": 21, "speed_km_per_s": 3.4, "lifetime_ps": 72, "percent_of_heat": 1.8}, {"branch": 3, "at": "q = (1/5, 0, −1/9)", "equivalent_wavevectors": 2, "frequency_cm-1": 45, "speed_km_per_s": 6.5, "lifetime_ps": 18, "percent_of_heat": 1.6}, {"branch": 2, "at": "q = (0, 1/15, 1/9)", "equivalent_wavevectors": 4, "frequency_cm-1": 32, "speed_km_per_s": 3.5, "lifetime_ps": 37, "percent_of_heat": 1.6}], "heat_capacity_weighted_anharmonic_linewidth_percent_of_frequency": 2.4, "cubic_forces_at_classical_thermal_displacements_percent_of_harmonic": 15, "four_phonon_percent_of_heat_carrying_phonons_scattering": 8, "tunnelling_percent_of_conductivity": 5}, "ground_state": {"method": "r²SCAN", "program": "dft", "energy_above_hull_meV_per_atom": 71, "magnetic_order": "none"}, "notes_on_the_results": {"notes": ["The direction of the lowest principal value lies along b.", "The conductivity would be 9% higher without four-phonon scattering, and unchanged in the relaxation-time approximation.", "Our own correction for the longest sound waves, which phono3py's mesh samples poorly, gives 12% of the conductivity.", "Tunnelling isn't calculated again for the mean values without four-phonon scattering, with one isotope of each element and in grains, but is held at 0.25 W/(m K).", "By the fitted force constants, the lowest optical mode at Γ is 163 cm⁻¹, moving the atoms mostly along b, with 45% of its kinetic energy on O (32% on O2 and 11% on O3), 43% on Ca and 12% on Mo; and the lowest mode of the waves that double the cell, at q = (0, 0, 1/2), is 42 cm⁻¹, moving the atoms mostly along b, with 38% of its kinetic energy on Mo, 33% on Ca and 29% on O (14% on O3).", "A separate calculation of its harmonic spectrum, by frozen waves, found no imaginary mode at its own wavevectors."]}, "run_times": {"this_property": ["Drawing of randomly displaced supercells: 2 s on 4 vCPUs (AMD EPYC).", "r²SCAN single point, 178 runs: from 6 s (24 atoms, 6 k-points) to 31 s (32 atoms, 12 k-points) on 4 vCPUs, summing to 42 min.", "r²SCAN single point, 4 runs (40 atoms, 12 k-points): 9 to 11 s each on 16 vCPUs (AMD EPYC), summing to 41 s.", "r²SCAN DFPT permittivity and Born charges with their ground state (8 atoms, 72 k-points, further k-points of its own for the field's response): 6 s on 16 vCPUs (AMD EPYC).", "phono3py and FourPhonon, phonon Boltzmann transport with three-phonon scattering and randomly sampled four-phonon processes, after a fit of force constants to given forces (8 atoms, 1,350 three-phonon q-points): 6.2 min on 16 vCPUs (AMD EPYC).", "Together these used 4.7 vCPU-hours."]}}